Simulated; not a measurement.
{"property": "core-level binding energies and their shifts (XPS)", "surface": "bare Cu(111)", "species": "SiCl2 (silicon dichloride), after a reaction on the surface. It is split into ClSi (bonded to the surface's Cu) and Cl (bonded to the surface's Cu). Within the adsorbate 1 Si–Cl bond opened.", "structure_from": "r²SCAN+rVV10 in our DFT code relaxed it, after a search with a learned potential. That search was for the whole adsorbate and met this product on the way, so other products may lie lower, and the barrier to it wasn't calculated. In that functional it lies at -2.59 eV from the clean slab and the free adsorbate.", "series": ["Core levels of the products of the adsorption of SiClx on bare Cu(111), changing the number of Cl", "Core levels of the products of the adsorption of SiCl2 on the close-packed faces of bare metals, changing the metal", "Core levels of the products of the adsorption of SiCl2 on the metals, nitrides and oxides that meet in selective deposition, changing the surface"], "slab": "The slab was cut from the bulk crystal, with 4 atomic layers. The lowest 2 are held at the bulk's places. Here its cell has 64 Cu, Si and 2 Cl in all, on 0.88 nm², which makes 1.14 of the added species per nm².", "definition": "A binding energy is the energy that takes one electron out of that atom's core shell, with the other electrons relaxed and the nuclei held, as in the main line of an X-ray photoelectron spectrum (XPS). It counts from the Fermi level. For a shift from a gas, the clean face's work function is added. A shift is this line less the other, so that a positive one is a higher binding energy. Its initial-state part is the change in the depth of the shell's Kohn–Sham level without a hole, and its final-state part is the rest, which is negative where the hole is better screened. Satellites, multiplets and vibrations are left out.", "method": "Plane-wave PAW DFT in VASP 6.6.1, in r²SCAN, RPBE and PBEsol, all on that one structure, with a cutoff of 450 eV, real-space projectors, Gaussian smearing of 0.15 eV, a shifted 4×4 mesh, and the Coulomb kernel cut off across the vacuum. The PAW files are Cu, Si_GW and Cl_GW. Each energy is the difference of two self-consistent total energies, with and without the hole (ΔSCF). The hole is spherical and has no spin, and the rest of the core is frozen. The runs have no spin. The electron goes to the Fermi level. Our own classical correction, for a charge and its mirror image with the calculated dipole, takes out the repulsion of the hole's periodic images. Charges are Bader's, from critic2, and count the hole's own. They're only a rough guide to a shift, since a hole makes its atom's basin swell, and the border between two atoms of one element moves easily. So a species' gain of Bader electrons overstates what the hole draws from the slab, most of all where its atom is bonded to the surface. A bond here is a distance within about 0.4 Å of the sum of two covalent radii.", "scale": "The calculation gives only differences, so each functional is made to match one measured line of each element, which no shift depends on: Si 2p3/2 at 107.1 eV in SiH4 gas (our estimate from the 107.3 eV that Ozaki et al., 2016 give for Si 2p, which we take for the doublet's centre); Cl 2p3/2 at 207.39 eV in HCl gas (as given by Beach, 1985); Cu 2p3/2 at 932.7 eV from the Fermi level in copper (as given by the X-Ray Data Booklet).", "known_errors": "Our lab check was on faces of metals, clean and with atoms or small molecules. r²SCAN missed 19 measured shifts of the substrate's own top atoms by 0.07 eV on average, or 20% of their mean size (RPBE by 0.06 eV and PBEsol by 0.06 eV), and by 0.1 at most, and had the right sign in 15 of the 15 of 0.2 eV or more. It missed 34 binding energies by 0.20 eV on average, or 0.05% (RPBE by 0.26 eV and PBEsol by 0.27 eV), and by 0.7 at most. In a change of those from one species or surface to another it missed by 0.29 eV, or 23% of the changes' mean size. That met our own marks. It had no case like this one, with such a species on this sort of substrate, so these values' errors may be larger. On the molecules by which we chose the PAW files, r²SCAN's shifts differed on average from those of all-electron PySCF, whose whole core relaxes, by 0.18 eV for Si (7%; 6 molecules; 0.11 eV in the final-state part alone), 0.09 eV for Cl (3%; 7 molecules; 0.03 eV in the final-state part alone) and 0.09 eV for Cu (16%; 3 molecules; 0.10 eV in the final-state part alone). In tests on Al, Cu or Ru, a line moved by 0.02 eV on average and 0.07 at most with the holes twice as far apart, at the same coverage (6 holes, in PBEsol); by 0.01 eV on average and 0.02 at most with a finer k-mesh (6 holes, in PBEsol); by 0.04 eV on average and 0.14 at most with a cutoff of 600 eV and exact projectors (6 holes, in r²SCAN). At the top of a tall species the holes' distance moved one by 0.11 eV. No thicker slab of a metal was tested. No shift of a surface species from a free molecule was checked against measurements, and such a one also has the error of the face's vacuum level. The lines are for this coverage, and include the field of the species in the other cells. In three PBEsol tests outside metals, a quarter of the coverage moved a line by 0.14 to 0.37 eV, or 14 to 27% of the species' change to the vacuum level. A line also depends on its structure: bonds 0.02 Å shorter moved one molecule's Hf 4f by 0.22 eV.", "substrate": {"about": "Its own lines are of a hole in a supercell of 64 atoms of the bulk crystal, at the slab's calculated lattice. The scales' crystals have lattices of their own, so even a pure metal's line can differ a little from the one that sets its scale.", "binding_energy_eV": {"Cu 2p3/2": {"r²SCAN": 932.8, "RPBE": 932.81, "PBEsol": 932.81}}, "clean_face's_work_function_eV": {"r²SCAN": 4.85, "RPBE": 4.61, "PBEsol": 4.92}, "work_function_with_the_species_in_r²SCAN_eV": 4.99}, "lines": [{"line": "Si 2p3/2", "atom": "Si1", "which_is": "Si in ClSi, bonded to Cl, and to 3 Cu of the surface", "atoms_like_it_with_itself": 1, "bond_lengths_ang": {"Cl": [2.04], "surface Cu": [2.23, 2.24, 2.25]}, "height_over_the_clean_face's_outermost_heavy_atom_ang": 1.6, "binding_energy_eV": {"r²SCAN": 99.63, "RPBE": 99.68, "PBEsol": 99.84}, "shifts": [{"from": "free SiCl2's Si bonded to 2 Cl", "eV": {"r²SCAN": -4.75, "RPBE": -4.78, "PBEsol": -4.46}, "initial-state_part_in_r²SCAN_eV": -0.44, "final-state_part_in_r²SCAN_eV": -4.31}], "in_r²SCAN": {"bader_charge_without_and_with_the_hole_e": [1.01, 0.24], "species'_gain_of_bader_electrons_with_the_hole": 1.56, "correction_for_the_hole's_images_already_included_eV": 0.0}}, {"line": "Cl 2p3/2", "atom": "Cl2", "which_is": "Cl, bonded to 3 Cu of the surface", "atoms_like_it_with_itself": 1, "bond_lengths_ang": {"surface Cu": [2.35, 2.35, 2.37]}, "height_over_the_clean_face's_outermost_heavy_atom_ang": 1.9, "binding_energy_eV": {"r²SCAN": 198.33, "RPBE": 198.4, "PBEsol": 198.41}, "shifts": [{"from": "free SiCl2's Cl bonded to Si", "eV": {"r²SCAN": -2.95, "RPBE": -3.05, "PBEsol": -2.81}, "initial-state_part_in_r²SCAN_eV": 0.1, "final-state_part_in_r²SCAN_eV": -3.05}], "in_r²SCAN": {"bader_charge_without_and_with_the_hole_e": [-0.54, -0.03], "species'_gain_of_bader_electrons_with_the_hole": 0.55, "correction_for_the_hole's_images_already_included_eV": -0.01}}, {"line": "Cl 2p3/2", "atom": "Cl3", "which_is": "Cl in ClSi, bonded to Si", "atoms_like_it_with_itself": 1, "bond_lengths_ang": {"Si": [2.04]}, "height_over_the_clean_face's_outermost_heavy_atom_ang": 3.7, "binding_energy_eV": {"r²SCAN": 199.13, "RPBE": 199.16, "PBEsol": 199.15}, "shifts": [{"from": "free SiCl2's Cl bonded to Si", "eV": {"r²SCAN": -2.15, "RPBE": -2.29, "PBEsol": -2.07}, "initial-state_part_in_r²SCAN_eV": 0.34, "final-state_part_in_r²SCAN_eV": -2.49}], "in_r²SCAN": {"bader_charge_without_and_with_the_hole_e": [-0.73, -0.1], "species'_gain_of_bader_electrons_with_the_hole": 0.92, "correction_for_the_hole's_images_already_included_eV": -0.09}}, {"line": "Cu 2p3/2", "atom": "Cu4", "which_is": "surface Cu bonded to 9 Cu, and to Cl of the species", "atoms_like_it_with_itself": 3, "bond_lengths_ang": {"Cu": "2.48 to 2.62", "species Cl": [2.35]}, "height_over_the_clean_face's_outermost_heavy_atom_ang": 0.0, "binding_energy_eV": {"r²SCAN": 932.56, "RPBE": 932.57, "PBEsol": 932.57}, "shifts": [{"from": "the substrate's own line", "eV": {"r²SCAN": -0.24, "RPBE": -0.24, "PBEsol": -0.24}, "initial-state_part_in_r²SCAN_eV": -0.34, "final-state_part_in_r²SCAN_eV": 0.1}], "in_r²SCAN": {"bader_charge_without_and_with_the_hole_e": [0.14, 0.63], "range_of_the_like_atoms'_initial-state_shifts_from_this_one_eV": [-0.1, 0.01], "correction_for_the_hole's_images_already_included_eV": 0.0}}, {"line": "Cu 2p3/2", "atom": "Cu5", "which_is": "surface Cu bonded to 9 Cu, and to Si of the species", "atoms_like_it_with_itself": 3, "bond_lengths_ang": {"Cu": "2.47 to 2.65", "species Si": [2.25]}, "height_over_the_clean_face's_outermost_heavy_atom_ang": 0.0, "binding_energy_eV": {"r²SCAN": 933.08, "RPBE": 933.08, "PBEsol": 933.09}, "shifts": [{"from": "the substrate's own line", "eV": {"r²SCAN": 0.27, "RPBE": 0.27, "PBEsol": 0.28}, "initial-state_part_in_r²SCAN_eV": 0.38, "final-state_part_in_r²SCAN_eV": -0.11}], "in_r²SCAN": {"bader_charge_without_and_with_the_hole_e": [-0.14, 0.38], "correction_for_the_hole's_images_already_included_eV": 0.0}}], "agreement_of_the_functionals": {"shifts_whose_sign_they_agree_on": 5, "shifts_whose_sign_they_disagree_on": 0, "their_mean_span": "0.15 eV, or 7% of the shifts' mean size"}, "clean_face's_top_atoms'_binding_energies_in_r²SCAN_eV": ["Cu bonded to 9 Cu, 0.0 Å deep: 932.48", "Cu bonded to 12 Cu, 2.0 Å deep: 932.77"], "structure": {"about": "In Å, with z along the outward normal. The atoms with lines are numbered, and the rest of the species and the slab's nearest atoms follow.", "cell_ang": [[10.07, 0.0, 0.0], [-5.035, 8.721, 0.0], [0.0, 0.0, 20.0]], "atoms": ["Si1 0.00 0.00 0.00", "Cl2 -3.82 -2.16 0.25", "Cl3 -0.05 0.02 2.04", "Cu4 -3.77 -3.64 -1.57", "Cu5 1.32 0.81 -1.63", "Cu 0.03 -1.51 -1.64", "Cu -1.30 0.82 -1.63", "Cu -5.07 -1.39 -1.58", "Cu -2.45 -1.38 -1.53", "Cu 3.79 0.79 -1.64", "Cu 2.55 2.95 -1.63", "Cu 2.53 1.49 -3.68", "Cu -3.76 -5.03 -3.63", "Cu -5.03 -5.79 -1.61", "Cu 2.50 -1.41 -1.60", "Cu 0.02 1.48 -3.68", "Cu -5.01 -2.87 -3.64", "Cu -2.50 -2.86 -3.63", "Cu 1.27 -0.68 -3.68", "Cu -1.23 -3.63 -1.65", "Cu -6.31 -3.61 -1.65", "Cu -3.78 0.81 -1.65", "Cu -6.27 -0.70 -3.63", "Cu -6.27 -5.06 -3.66", "Cu -1.24 -5.05 -3.67", "Cu -3.75 -0.70 -3.64"]}, "run_times": ["the ground state of a slab in VASP, in PBEsol and then RPBE and then r²SCAN (67 atoms): 1,933 s on 16 vCPUs (Intel Xeon).", "a core hole of a slab in VASP, in PBEsol and then RPBE and then r²SCAN, 5 runs (67 atoms): 1,104 to 1,918 s each on 16 vCPUs (AMD EPYC, Intel Xeon)."]}